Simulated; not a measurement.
{"formula": "Sr3In2Al2", "space_group": "Immm", "property": "Bader charges", "method": {"name": "r²SCAN, with Bader's analysis of the density", "program": "our DFT code", "known_error": "In our tests on over 100 crystals, our DFT code's and VASP's mean charges of an element differed by 0.01 e in the median, and by about 0.3 e at most, in perchlorates, where our DFT code's match a calculation with all the electrons."}, "notes": ["Sites are numbered by element in the order of the structure's list, and are given only where an element's atoms differ by 0.05 e or more.", "A Bader charge is not an oxidation state: in a salt it's usually smaller, and in an alloy it also counts how the atoms share the space.", "Our own script averages the atoms' charges, and gives any maximum of the density on a bond between two like atoms of a non-metal or metalloid to those atoms.", "Electrons between the atoms, as in an electride, count as an atom's unless the density has a maximum there."], "structure": {"cell": {"a": 4.774, "b": 4.692, "c": 20.385}, "sites": [["Sr", "2a", 0, 0, 0], ["Sr", "4j", 0.5, 0, 0.3154], ["In", "4j", 0.5, 0, 0.1355], ["Al", "4i", 0, 0, 0.4368]], "relaxed_in": "r²SCAN", "starting_structure": "a calculated one from the Alexandria database"}, "values": {"mean_charges_e": {"Sr": 1.34, "In": -1.69, "Al": -0.32}, "charges_of_unlike_sites_e": {"Sr1": 1.38, "Sr2": 1.32}, "mean_basin_volumes_Å3": {"Sr": 23.2, "In": 50.2, "Al": 29.1}}, "ground_state": {"method": "r²SCAN", "program": "our DFT code", "energy_above_hull_meV_per_atom": 28, "magnetic_order": "none"}, "run_times": {"this_property": ["Our DFT code, r²SCAN single point with Bader charges (7 atoms, 432 k-points): 24 s on 4 vCPUs (Intel Xeon)."]}}